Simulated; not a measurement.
{"formula": "Na2TlSbBr6", "space_group": "R3", "property": "relaxed structure and formation energy", "method": {"name": "r²SCAN+rVV10", "program": "our DFT code"}, "notes": ["A learned potential took the relaxation's first steps, and DFT finished it. No distortion of lower symmetry was looked for, except any that an order of spins or orbitals brings, so the crystal may be unstable against one.", "The values with spin–orbit coupling rest on a further run, with no atom moved. All the others leave it out. In our tests on six compounds, our DFT code and VASP differed by 0.01 eV per atom on average in the coupling's effect on the formation energy.", "The hull is built from a list of measured and predicted phases of these elements, in the same method. Most of those were relaxed by a learned potential and then loosely by DFT, which in a few left the potential's cell as it was.", "Without spin–orbit coupling, which lowers free atoms of Tl, Pb, Bi and Po, the cohesive energy is too high.", "A label such as Na1 counts that element's sites, in the structure's order.", "The formation energy is relative to bcc Na, hcp Tl, rhombohedral Sb and solid Br₂.", "Our list of phases has no other structure of this formula, so none was compared.", "Without spin–orbit coupling, the gap in r²SCAN+rVV10 of a halide of Tl or Pb is typically about 10% too narrow.", "With spin–orbit coupling a gap in r²SCAN+rVV10 is usually too narrow, so it needn't be nearer the real one than the gap without."], "values": {"formation_energy_eV_per_atom": -1.149, "energy_above_hull_meV_per_atom": 38, "cohesive_energy_eV_per_atom": 2.78, "band_gap_eV": 2.81, "gap_is_direct": false, "least_direct_gap_eV": 2.88, "density_g_per_cm3": 4.36, "volume_Å3_per_atom": 32.45, "magnetic_order": "none", "formation_energy_with_spin_orbit_eV_per_atom": -1.126, "band_gap_with_spin_orbit_eV": 2.44, "least_direct_gap_with_spin_orbit_eV": 2.46, "dimensions_of_bonding": 3, "is_polar": true, "nearest_neighbours_Å": {"Sb–Br": 2.78, "Na–Br": 2.89, "Tl–Br": 3.22}, "neighbours": {"Na1": "6 Br (3 at 2.91 and 3 at 2.94 Å) [NaBr₆ octahedron, angles 81 to 96°]", "Na2": "6 Br (3 at 2.89 and 3 at 3.04 Å) [NaBr₆ octahedron, angles 76 to 100°]", "Tl": "6 Br (3 at 3.22 and 3 at 3.34 Å) [TlBr₆ octahedron, angles 79 to 106°]", "Sb": "6 Br (3 at 2.78 and 3 at 2.87 Å) [SbBr₆ octahedron, angles 84 to 97°]", "Br1": "1 Sb at 2.87 Å, 2 Na at 2.89 and 2.94 Å and 1 Tl at 3.34 Å", "Br2": "1 Sb at 2.78 Å, 2 Na at 2.91 and 3.04 Å and 1 Tl at 3.22 Å"}, "shortest_distances_of_other_pairs_Å": {"Na–Tl": 3.88, "Na–Sb": 3.89}, "lowest_mixture_of_other_formulas": [{"formula": "Tl3Sb2Br9", "space_group": "P2_1/c", "share_of_atoms": 0.467, "formation_energy_eV_per_atom": -0.811, "structure_is_by_analogy": true}, {"formula": "NaBr", "space_group": "Fm-3m", "share_of_atoms": 0.4, "formation_energy_eV_per_atom": -1.8, "structure_is_from": "the Materials Project"}, {"formula": "SbBr3", "space_group": "Pnma", "share_of_atoms": 0.133, "formation_energy_eV_per_atom": -0.663, "structure_is_from": "the Materials Project"}], "energy_above_that_mixture_meV_per_atom": 38}, "structure": {"cell": {"a": 7.452, "c": 20.242}, "sites": [["Na", "3a", 0, 0, 0], ["Na", "3a", 0, 0, 0.4799], ["Tl", "3a", 0, 0, 0.1918], ["Sb", "3a", 0, 0, 0.672], ["Br", "9b", 0.0012, 0.3439, 0.4134], ["Br", "9b", 0.0198, 0.6112, 0.2523]], "relaxed_in": "r²SCAN+rVV10", "before_relaxation": {"source": "a calculated one from the Alexandria database", "space_group": "R3", "cell": {"a": 7.628, "c": 20.862}, "sites": [["Na", "3a", 0, 0, 0], ["Na", "3a", 0, 0, 0.4818], ["Tl", "3a", 0, 0, 0.1902], ["Sb", "3a", 0, 0, 0.6755], ["Br", "9b", 0.0048, 0.3499, 0.415], ["Br", "9b", 0.0294, 0.6274, 0.2577]]}}, "notes_on_the_results": {"notes": ["Through its 6 Br, Na1 shares a face with 1 Tl, edges with 3 Sb, and corners with 6 Na (Na–Br–Na 127 to 149°) and 3 Tl. Through its 6 Br, Na2 shares a face with 1 Sb, edges with 3 Tl, and corners with 6 Na (Na–Br–Na 127 to 149°) and 3 Sb. Through its 6 Br, Tl shares a face with 1 Na, edges with 3 Na, and corners with 3 Na and 6 Sb. Through its 6 Br, Sb shares a face with 1 Na, edges with 3 Na, and corners with 3 Na and 6 Tl.", "No moments survive from a start with parallel spins.", "The band gap is indirect, from Γ to a point near k = (0.31, −0.26, 0.46). The least direct gap lies at Γ. Here k is in the reciprocal axes of the conventional cell."], "on_the_method": {"known_error": "On compounds with a large volume per atom in our tests, it missed measured formation enthalpies by 0.06 eV per atom and volumes by 1.7% on average. Its competing phases and elements may have used any of our builds. Put on one zero, their energies agreed within 0.13 meV per atom in nine of ten, but about one magnetic run in fifty ended in another state."}}, "run_times": {"relaxation_and_ground_state": ["The learned potential PET-MAD, first guess at the structure, which DFT may not use (10 atoms): 13 s on 4 vCPUs (AMD EPYC).", "Our DFT code, r²SCAN+rVV10 single point, 2 runs (10 atoms): 12 s (25 k-points) and 22 s (3×3×3 k-mesh, spin-polarised) on 4 vCPUs (Intel Xeon).", "Our DFT code, r²SCAN+rVV10 relaxation (10 atoms, 3×3×3 k-mesh, 9 steps): 37 s on 4 vCPUs (Intel Xeon).", "Our DFT code, r²SCAN+rVV10 relaxation (10 atoms, 5×5×5 k-mesh, 2 steps): 13 s on 16 vCPUs (Intel Xeon).", "Our DFT code, r²SCAN+rVV10 single point with band energies (10 atoms, 3×3×3 k-mesh, bands at 51 k-points): 13 s on 16 vCPUs (Intel Xeon).", "Our DFT code, r²SCAN+rVV10 single point with band energies, 2 runs (10 atoms, 3×3×3 k-mesh): 12 s (bands at 18 k-points) and 23 s (bands at 15 k-points) on 4 vCPUs (Intel Xeon).", "Our DFT code, r²SCAN+rVV10+SOC single point with band energies, 2 runs (10 atoms, 25 k-points): 5 s (bands at 10 k-points) and 12 s (with a search for the band edges over many further k-points) on 16 vCPUs.", "Together these used 19 vCPU-minutes."]}}